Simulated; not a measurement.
{"material": "amorphous SiO₂/largely crystalline HfO₂ with an oxide layer of 50% C and 50% Gd", "family": "dipole layers between amorphous silica and largely crystalline hafnia", "design": {"dopant": "Gd", "codopant": "C", "share": 50}, "added_cations_1e14_per_cm2": {"C": 3.63, "Gd": 3.63}, "method": "Learned potentials made this structure. NEP89 quenched the two films, and PET-MAD relaxed them, and then, with every mass set to 25 u, melted the middle of the stack at 5000 K, held it at 3200 K for 4.5 ps, cooled it to 1400 K in 9 ps and then to 100 K, and relaxed it. r²SCAN in VASP at 420 eV (PAW, Γ point, dipole correction) then relaxed it for up to 12 steps, towards 0.12 eV/Å. Atoms tagged 0 stayed where the potentials put them, and those tagged 2 moved as one body. A threshold shift is the vacuum step of a blank, which is the same stack with a layer of HfO₂, less this stack's. The learned potential is poor for open 4f shells, so it melted Y in place of Gd, and only the DFT relaxation tells the two apart. There Gd is trivalent, with its 4f electrons held in the core, so their levels are left out of the gap. In trials with C alone, no chain of bonds joined the silica to the hafnia in 12 of 16 cells. The shift of such a cell is that of two separate faces with the oxide between them, and not of a bonded gate stack. About half of the carbon was free CO₂. Our DFT code has no PAW file of Eu, Gd or Yb with 4f in the core, so VASP calculated these cells. The undoped ones are our DFT code's.", "check_against_measurements": "This method missed its check: for six elements, differences between mean shifts were 0.32 V off, where 0.25 was allowed and predicting no change gives 0.44. That supports a large change's direction, and not its size. The other quantities are unchecked. No measured shift was compared for C. Measured with Gd alone, in other stacks: about −0.35 V from a cap of unknown dose, though +0.11 V without the gate's silicon overlayer (Caraveo-Frescas et al., Applied Physics Letters, 2012).", "limits": "There is no silicon channel, gate metal or fixed charge, and the layer was put at the interface by hand. The potentials have no explicit long-range electrostatics. PET-MAD's energies favour large dipoles more than r²SCAN's do, so it probably exaggerates differences between layers. The slab's free faces can set its gap. The melt's height is fixed by an assumed volume for each oxide, which the added thickness mostly repeats.", "note": "This is one small glass. Its step scatters from glass to glass by 0.6 to 1.2 V, depending on the layer, so only the mean of many is a prediction. A state's shares are of its weight inside VASP's PAW spheres, and another division would give other shares.", "zero_of_the_shifts": "The blank only adds HfO₂ to HfO₂, which should shift nothing, yet its vacuum step lies 0.26 ± 0.05 V from that of the stack with no layer, for an unknown cause. So the zero of these shifts is unsure by about that much, and those from the blank were mostly more negative than the measured ones.", "threshold_shift_of_all_cells_V": {"mean": -0.53, "standard_error": 0.09, "cells": 125, "mean_from_the_stack_with_no_layer": -0.276}, "r2SCAN": {"vacuum_step_hafnia_less_silica_eV": -1.232, "slab_gap_eV": 4.299, "highest_filled_state_shares": {"O": 0.93, "Si": 0.01, "Hf": 0.01, "Gd": 0.05, "C": 0.0}, "lowest_empty_state_shares": {"O": 0.15, "Si": 0.0, "Hf": 0.81, "Gd": 0.04, "C": 0.0}, "threshold_shift_V": -0.445, "largest_force_left_eV_per_angstrom": 0.457, "dopants": {"C": {"effective_coordination_number": 2.45, "oxygen_bond_angstrom": 1.227, "share_of_its_oxygens_on_Si": 0.0, "share_of_its_oxygens_on_Hf": 0.4}, "Gd": {"effective_coordination_number": 5.24, "oxygen_bond_angstrom": 2.301, "share_of_its_oxygens_on_Si": 0.36, "share_of_its_oxygens_on_Hf": 0.77}}, "Si_O_Si_bridges": 43, "oxygens_on_one_Si": 10, "O_O_bonds": 0}, "structure_from_the_learned_potentials": {"cell_angstrom": [10.5, 10.5, 30.0], "elements": "O O O O Si O O Si Si Si O O Si O O O O Si Si O O O O O Si Si O Si O O O O O Si Si Si O Si Si Si Si O O O O O O Si O O O O O O O O O O Si Si Si O O Si O O Si O O O Si O O O Hf O O Hf O O O Hf O O Hf O Hf Hf O O O O Hf Hf Hf O O O Hf Hf O O O O O O O Hf Hf Hf Hf O O Hf Hf O O O O Hf O O Hf Hf O Hf O Hf O O O Hf O O O O O O Hf O O O O O O O O O O Gd O O Gd C Gd O O O C Gd O C O O C O", "tags": "0100101111100111011011101001101010000000011100100110101000010000011011102121121212222122211211122112222222111111122211111211211212121212222212111111111111111111111111", "positions_angstrom": [[6.782, 2.084, 7.581], [9.733, 7.856, 10.684], [2.41, 1.189, 8.378], [6.141, 0.869, 5.341], [0.44, 7.188, 11.619], [6.708, 7.78, 6.609], [5.234, 7.796, 12.174], [0.02, 1.88, 11.078], [10.233, 4.876, 9.878], [6.126, 9.1, 12.83], [3.655, 4.147, 13.188], [4.824, 8.987, 5.462], [7.979, 6.825, 7.028], [5.161, 2.352, 12.074], [4.781, 6.262, 9.804], [0.701, 5.746, 10.862], [10.348, 5.186, 8.263], [2.48, 0.431, 9.809], [8.524, 7.068, 9.925], [9.706, 1.882, 7.983], [1.466, 1.207, 10.786], [7.564, 8.927, 13.469], [8.734, 5.458, 10.134], [5.014, 4.557, 7.778], [5.274, 1.022, 11.13], [10.426, 5.354, 6.647], [1.465, 5.712, 6.196], [3.199, 3.769, 14.73], [2.138, 9.403, 9.404], [2.702, 5.34, 8.473], [10.406, 3.348, 10.398], [10.083, 3.88, 6.091], [4.311, 2.822, 15.467], [9.359, 0.531, 8.818], [7.016, 2.098, 5.968], [4.957, 0.007, 6.069], [5.346, 5.989, 5.519], [6.513, 0.741, 8.438], [1.21, 9.049, 8.101], [5.143, 7.518, 6.129], [9.977, 2.309, 6.437], [7.069, 7.281, 10.596], [0.956, 9.239, 14.162], [1.771, 3.0, 14.648], [9.336, 6.486, 6.152], [7.905, 10.429, 8.456], [3.837, 0.424, 10.681], [2.366, 6.455, 7.346], [0.948, 1.643, 6.102], [6.111, 10.314, 11.756], [6.069, 1.417, 9.809], [7.331, 5.355, 7.217], [10.254, 7.075, 13.137], [8.602, 1.874, 5.628], [3.979, 3.873, 10.36], [1.222, 7.476, 7.892], [6.362, 3.542, 5.568], [3.753, 7.246, 6.992], [2.174, 0.802, 6.782], [5.694, 6.594, 11.112], [5.979, 4.816, 6.498], [10.334, 9.829, 8.377], [5.356, 10.391, 7.667], [4.13, 4.898, 9.094], [1.809, 9.721, 6.754], [1.83, 7.925, 11.806], [4.624, 3.898, 11.896], [3.577, 0.885, 5.962], [9.409, 0.93, 10.374], [5.706, 5.139, 11.9], [0.082, 7.894, 14.495], [8.545, 7.534, 8.347], [7.574, 5.594, 22.832], [9.349, 6.806, 20.984], [2.322, 6.713, 23.129], [2.352, 1.587, 20.971], [0.636, 6.755, 15.605], [9.324, 1.462, 23.13], [2.522, 0.479, 17.329], [7.571, 8.12, 22.64], [8.055, 7.083, 18.594], [4.072, 4.13, 24.229], [4.064, 2.873, 22.646], [5.822, 8.086, 24.592], [2.321, 1.465, 23.13], [1.308, 8.49, 17.343], [5.824, 6.712, 23.124], [4.071, 9.379, 24.227], [2.324, 5.279, 24.659], [3.007, 0.565, 13.953], [9.565, 9.405, 18.223], [0.569, 8.12, 22.643], [7.665, 7.842, 20.56], [4.899, 0.879, 14.997], [3.917, 2.997, 20.574], [5.825, 5.278, 24.653], [0.57, 2.871, 22.648], [5.099, 4.476, 19.934], [2.478, 6.851, 16.562], [5.823, 1.462, 23.129], [9.323, 2.835, 24.601], [2.32, 8.087, 24.598], [5.822, 0.026, 24.656], [2.323, 0.028, 24.657], [4.072, 0.348, 22.837], [7.572, 2.87, 22.645], [6.585, 2.785, 16.977], [9.923, 7.526, 17.342], [0.572, 5.662, 20.324], [0.688, 10.418, 17.323], [4.099, 0.283, 18.369], [10.414, 0.745, 15.672], [8.443, 6.029, 16.737], [0.572, 9.375, 24.228], [7.573, 9.375, 24.226], [9.323, 0.025, 24.657], [6.827, 8.627, 16.261], [9.41, 8.45, 15.515], [0.165, 1.248, 18.814], [1.148, 1.197, 14.135], [4.146, 2.286, 18.691], [7.573, 0.345, 22.839], [4.028, 7.176, 19.979], [8.74, 0.506, 19.279], [9.321, 8.084, 24.595], [0.579, 2.5, 20.471], [7.522, 9.689, 20.061], [7.574, 4.128, 24.225], [9.771, 4.09, 20.304], [9.321, 5.278, 24.655], [3.742, 6.336, 18.18], [0.573, 4.127, 24.232], [5.733, 2.04, 21.01], [5.821, 2.838, 24.597], [5.191, 0.169, 16.818], [0.573, 0.344, 22.837], [0.574, 5.592, 22.839], [2.321, 2.837, 24.602], [9.324, 6.711, 23.126], [4.064, 8.122, 22.643], [9.302, 1.453, 20.982], [4.071, 5.596, 22.838], [1.948, 4.073, 20.309], [2.321, 6.717, 20.908], [0.463, 6.217, 18.458], [6.708, 1.162, 14.495], [3.186, 5.0, 15.827], [10.4, 1.74, 12.689], [7.963, 0.99, 17.228], [4.747, 4.191, 17.543], [5.903, 6.971, 20.87], [4.078, 9.031, 19.386], [8.24, 10.354, 14.987], [7.358, 2.076, 17.607], [3.026, 8.813, 13.357], [1.416, 3.503, 17.538], [3.317, 7.821, 15.24], [6.028, 6.751, 15.17], [7.686, 6.109, 17.744], [7.175, 3.637, 20.613], [6.683, 5.412, 17.994], [0.403, 3.585, 16.974], [9.878, 3.655, 16.455], [7.669, 2.329, 18.882], [6.437, 7.703, 15.665], [5.063, 9.541, 13.982]]}, "structure_after_r2SCAN": {"cell_angstrom": [10.5, 10.5, 30.0], "elements": "O O O O Si O O Si Si Si O O Si O O O O Si Si O O O O O Si Si O Si O O O O O Si Si Si O Si Si Si Si O O O O O O Si O O O O O O O O O O Si Si Si O O Si O O Si O O O Si O O O Hf O O Hf O O O Hf O O Hf O Hf Hf O O O O Hf Hf Hf O O O Hf Hf O O O O O O O Hf Hf Hf Hf O O Hf Hf O O O O Hf O O Hf Hf O Hf O Hf O O O Hf O O O O O O Hf O O O O O O O O O O Gd O O Gd C Gd O O O C Gd O C O O C O", "tags": "0100101111100111011011101001101010000000011100100110101000010000011011102121121212222122211211122112222222111111122211111211211212121212222212111111111111111111111111", "positions_angstrom": [[6.782, 2.084, 7.581], [9.822, 7.811, 10.572], [2.41, 1.189, 8.378], [6.141, 0.869, 5.341], [0.504, 7.107, 11.498], [6.708, 7.78, 6.609], [5.235, 7.731, 12.113], [-0.063, 1.807, 11.122], [10.218, 4.804, 9.863], [6.134, 9.024, 12.754], [3.61, 4.193, 13.089], [4.824, 8.987, 5.462], [7.979, 6.825, 7.028], [5.156, 2.356, 12.057], [4.798, 6.251, 9.78], [0.745, 5.646, 10.793], [10.348, 5.186, 8.263], [2.444, 0.442, 9.81], [8.558, 7.04, 9.904], [9.706, 1.882, 7.983], [1.406, 1.172, 10.82], [7.647, 8.88, 13.184], [8.74, 5.428, 10.136], [5.014, 4.557, 7.778], [5.245, 1.031, 11.112], [10.426, 5.354, 6.647], [1.465, 5.712, 6.196], [3.1, 3.651, 14.563], [2.129, 9.409, 9.409], [2.702, 5.34, 8.473], [10.329, 3.286, 10.458], [10.083, 3.88, 6.091], [4.224, 2.69, 15.247], [9.359, 0.531, 8.818], [7.016, 2.098, 5.968], [4.957, 0.007, 6.069], [5.346, 5.989, 5.519], [6.513, 0.741, 8.438], [1.21, 9.049, 8.101], [5.143, 7.518, 6.129], [9.977, 2.309, 6.437], [7.108, 7.254, 10.587], [0.932, 9.156, 13.988], [1.726, 2.827, 14.363], [9.336, 6.486, 6.152], [7.905, 10.429, 8.456], [3.802, 0.502, 10.642], [2.366, 6.455, 7.346], [0.948, 1.643, 6.102], [5.976, 10.26, 11.723], [6.094, 1.407, 9.82], [7.331, 5.355, 7.217], [10.241, 7.0, 12.963], [8.602, 1.874, 5.628], [3.973, 3.858, 10.331], [1.222, 7.476, 7.892], [6.362, 3.542, 5.568], [3.753, 7.246, 6.992], [2.174, 0.802, 6.782], [5.736, 6.548, 11.07], [5.979, 4.816, 6.498], [10.334, 9.829, 8.377], [5.356, 10.391, 7.667], [4.13, 4.898, 9.094], [1.809, 9.721, 6.754], [1.904, 7.81, 11.694], [4.628, 3.891, 11.856], [3.577, 0.885, 5.962], [9.344, 0.881, 10.379], [5.749, 5.093, 11.844], [0.014, 7.822, 14.318], [8.545, 7.534, 8.347], [7.169, 5.334, 22.468], [8.95, 6.536, 20.658], [1.917, 6.453, 22.765], [1.99, 1.386, 20.63], [0.47, 6.64, 15.407], [8.919, 1.202, 22.766], [2.405, 0.262, 16.974], [7.167, 7.86, 22.276], [7.836, 6.907, 18.284], [3.667, 3.87, 23.865], [3.659, 2.613, 22.282], [5.418, 7.826, 24.228], [1.917, 1.205, 22.766], [1.134, 8.294, 17.182], [5.419, 6.452, 22.76], [3.667, 9.119, 23.863], [1.92, 5.019, 24.295], [3.097, 0.387, 13.82], [9.392, 9.198, 17.975], [0.164, 7.86, 22.279], [7.292, 7.597, 20.214], [4.92, 0.762, 14.883], [3.55, 2.831, 20.249], [5.421, 5.018, 24.288], [0.166, 2.611, 22.284], [4.853, 4.202, 19.655], [2.268, 6.648, 16.473], [5.419, 1.202, 22.765], [8.918, 2.575, 24.236], [1.915, 7.827, 24.234], [5.418, -0.234, 24.291], [1.919, -0.232, 24.292], [3.667, 0.088, 22.473], [7.167, 2.61, 22.281], [6.421, 2.533, 16.58], [9.711, 7.392, 17.072], [0.209, 5.443, 20.003], [0.567, 10.224, 17.134], [3.902, 0.215, 18.153], [10.475, 0.657, 15.498], [8.317, 5.777, 16.489], [0.168, 9.115, 23.863], [7.168, 9.115, 23.862], [8.919, -0.235, 24.293], [6.666, 8.287, 16.135], [9.331, 8.444, 15.29], [-0.087, 1.039, 18.542], [1.219, 0.97, 13.993], [3.746, 2.221, 18.334], [7.168, 0.085, 22.474], [3.613, 7.206, 19.844], [8.478, 0.235, 18.937], [8.917, 7.824, 24.231], [0.224, 2.297, 20.146], [7.248, 9.435, 19.718], [7.17, 3.868, 23.861], [9.408, 3.863, 19.915], [8.917, 5.018, 24.29], [3.518, 6.26, 18.084], [0.168, 3.867, 23.868], [5.282, 1.716, 20.643], [5.417, 2.578, 24.233], [5.136, 0.075, 16.727], [0.168, 0.084, 22.473], [0.17, 5.332, 22.474], [1.917, 2.577, 24.238], [8.92, 6.451, 22.761], [3.659, 7.862, 22.279], [8.943, 1.226, 20.639], [3.667, 5.336, 22.474], [1.576, 3.873, 19.998], [1.894, 6.533, 20.622], [0.22, 6.044, 18.166], [6.666, 1.076, 14.22], [3.0, 4.815, 15.726], [10.245, 1.492, 12.714], [7.918, 0.8, 16.812], [4.632, 4.046, 17.312], [5.497, 6.802, 20.532], [3.678, 9.022, 19.216], [8.439, 10.502, 14.429], [7.169, 1.791, 17.215], [3.111, 8.61, 13.316], [0.809, 3.385, 17.115], [3.204, 7.618, 15.214], [5.879, 6.443, 14.936], [7.605, 5.821, 17.534], [6.879, 3.369, 20.21], [6.736, 4.985, 17.921], [-0.177, 3.336, 16.477], [9.328, 3.279, 15.872], [7.267, 1.923, 18.55], [6.261, 7.389, 15.506], [5.16, 9.352, 14.016]]}, "run_times": ["melt and quench of 2 cells with the learned potential PET-MAD, 64 runs (166 atoms): 3,452 to 7,091 s each on 4 vCPUs (AMD EPYC).", "r²SCAN relaxation in VASP, 126 runs (166 atoms): 1,033 to 8,499 s each on 16 vCPUs (AMD EPYC, Intel Xeon).", "HSE06 single point in VASP, 4 runs (166 atoms): 1,476 to 3,916 s each on 16 vCPUs (AMD EPYC)."]}